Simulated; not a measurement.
{"formula": "ScH2Br", "space_group": "R-3m", "property": "lattice thermal conductivity", "of": {"temperature_K": 300}, "method": {"name": "the phonons' Boltzmann equation with three-phonon, four-phonon and isotope scattering, and wave-like tunnelling between branches, on forces from r²SCAN+rVV10", "program": "The DFT code, phono3py 4.13 and FourPhonon 1.3, with our own scripts for the force constants", "known_error": "In our test of r²SCAN+rVV10 near 300 K on 14 crystals of layers or chains, and none of molecules, it was typically a factor of 1.4 from the measured value, and mostly too high. None of those was a metal or a magnet, or held hydrogen."}, "notes": ["The crystal is taken as perfectly ordered, and any mixing of its elements on one kind of site, as in a solid solution, would usually lower the conductivity, and greatly if their masses differ widely.", "The conductivity is a mean over directions, for the perfect lattice as it is at 0 K, whether or not that survives to this temperature.", "The force constants were fitted to the forces in 108 randomly displaced supercells, with Born charges found by perturbation theory with r²SCAN.", "Across weak bonds the value is the least sure: in three layered crystals, other random supercells moved it by 11 to 24%, and the ratio of the best direction to the worst by up to 37%.", "The strongest bonds set the cubic forces' share, which says little of a loosely held atom.", "The carriers' medians are weighted by the heat that each mode carries, and that of the free path needn't be the product of the other two. These medians follow whichever modes still carry the heat, so more scattering can raise them.", "The carriers' speed along a direction is only its part that way, and the figures that name no direction are of the mean.", "Branches are counted from the lowest at each wavevector.", "The phonons' mesh has 1,521 wavevectors, and a listed mode's share of the heat is that of all its equivalent wavevectors together. The modes nearest Γ also stand for the longer waves that the mesh misses, so their shares, and those of the lowest frequencies, depend on the mesh.", "Tunnelling between branches is in the conductivity, and is left out of the shares of the heat and of the medians.", "Hydrogen's zero-point motion is large, and its effect on the force constants is left out. In our test, r²SCAN gave LiH 1.5 times its measured conductivity, and NaH 3 times a pressed pellet's.", "Wavevectors q are in the reciprocal axes of the conventional cell."], "caution": "Some of these results are doubtful; see the notes after them.", "structure": {"cell": {"a": 3.489, "c": 29.875}, "sites": [["Sc", "6c", 0, 0, 0.1173], ["H", "6c", 0, 0, 0.1855], ["H", "6c", 0, 0, 0.4566], ["Br", "6c", 0, 0, 0.2784]], "relaxed_in": "r²SCAN+rVV10", "starting_structure": "a guess, made by putting other elements into another crystal's structure, and relaxing or resizing it with learned potentials"}, "values": {"conductivity_W_per_m_K": 6.9, "conductivity_by_axis_W_per_m_K": {"a": 9.5, "b": 9.5, "c": 1.7}, "isotopically_pure_conductivity_W_per_m_K": 7.0, "conductivity_in_100_nm_grains_W_per_m_K": 5.0, "conductivity_by_axis_within_one_100_nm_grain_W_per_m_K": {"a": 7.2, "b": 7.2, "c": 0.78}, "frequency_below_which_heat_is_carried_in_100_nm_grains_cm-1": {"50%": 96, "90%": 217}, "percent_of_heat_by_the_lowest_three_branches_in_100_nm_grains": 57, "lattice_thermal_diffusivity_mm2_per_s": 3.8, "isochoric_heat_capacity_MJ_per_m3_K": 1.83, "heat_carriers": {"median_free_path_nm": 20, "median_speed_km_per_s": 2.8, "median_lifetime_ps": 6.9, "percent_of_heat_capacity_that_carries_half_the_heat": 2.8}, "heat_carriers_along_the_best_direction": {"median_speed_km_per_s": 2.4, "median_lifetime_ps": 6.0, "percent_of_heat_capacity_that_carries_half_the_heat": 2.3}, "heat_carriers_along_the_worst_direction": {"median_speed_km_per_s": 1.9, "median_lifetime_ps": 49, "percent_of_heat_capacity_that_carries_half_the_heat": 0.07}, "frequency_below_which_heat_is_carried_cm-1": {"50%": 76, "90%": 199}, "percent_of_heat_by_frequency_cm-1": {"0 to 25": 9, "25 to 50": 15, "50 to 75": 25, "75 to 100": 15, "100 to 125": 13, "125 to 150": 9, "150 to 175": 1, "175 to 200": 3, "200 to 225": 2, "225 to 250": 2, "over 250": 5}, "percent_of_heat_by_branch": {"1": 24, "2": 17, "3": 24, "4": 7, "5": 9, "6": 6, "7 to 24": 12}, "modes_that_carry_the_most_heat": [{"branch": 3, "at": "q = (0, 0, 1/3)", "equivalent_wavevectors": 2, "frequency_cm-1": 14, "speed_km_per_s": 3.5, "lifetime_ps": 350, "percent_of_heat": 2.7}, {"branch": 3, "at": "q = (1/13, 0, 0)", "equivalent_wavevectors": 6, "frequency_cm-1": 52, "speed_km_per_s": 5.8, "lifetime_ps": 15, "percent_of_heat": 2.5}, {"branch": 1, "at": "q = (1/13, 0, 0)", "equivalent_wavevectors": 6, "frequency_cm-1": 17, "speed_km_per_s": 2.7, "lifetime_ps": 61, "percent_of_heat": 2.3}, {"branch": 3, "at": "q = (0, 1/13, 1/3)", "equivalent_wavevectors": 6, "frequency_cm-1": 53, "speed_km_per_s": 5.7, "lifetime_ps": 15, "percent_of_heat": 2.1}, {"branch": 3, "at": "q = (1/13, 0, 1/3)", "equivalent_wavevectors": 6, "frequency_cm-1": 52, "speed_km_per_s": 5.7, "lifetime_ps": 15, "percent_of_heat": 2.1}, {"branch": 1, "at": "q = (1/13, 0, 1/3)", "equivalent_wavevectors": 6, "frequency_cm-1": 22, "speed_km_per_s": 2.9, "lifetime_ps": 45, "percent_of_heat": 1.6}, {"branch": 1, "at": "q = (0, 1/13, 1/3)", "equivalent_wavevectors": 6, "frequency_cm-1": 21, "speed_km_per_s": 2.7, "lifetime_ps": 49, "percent_of_heat": 1.6}, {"branch": 3, "at": "q = (0, 1/13, 2/3)", "equivalent_wavevectors": 6, "frequency_cm-1": 54, "speed_km_per_s": 5.6, "lifetime_ps": 15, "percent_of_heat": 1.5}], "heat_capacity_weighted_anharmonic_linewidth_percent_of_frequency": 2.9, "cubic_forces_at_classical_thermal_displacements_percent_of_harmonic": 18, "four_phonon_percent_of_heat_carrying_phonons_scattering": 6, "tunnelling_percent_of_conductivity": 3}, "ground_state": {"method": "r²SCAN+rVV10", "program": "dft", "energy_above_hull_meV_per_atom": 0, "magnetic_order": "none"}, "notes_on_the_results": {"notes": ["The conductivity would be 6% higher without four-phonon scattering, and 1% lower in the relaxation-time approximation.", "Our own correction for the longest sound waves, which phono3py's mesh samples poorly, gives 7% of the conductivity.", "The grains' walls are taken to scatter every phonon. The conductivity in grains includes 0.20 W/(m K) of tunnelling, which was calculated again with the walls' scattering added to the modes' widths. The values by axis within one grain include tunnelling.", "Tunnelling isn't calculated again for the mean values without four-phonon scattering and with one isotope of each element, but is held at 0.21 W/(m K).", "By the fitted force constants, the lowest optical mode at Γ is 59 cm⁻¹, moving the atoms mostly perpendicular to c, with 76% of its kinetic energy on Br and 24% on Sc; and the lowest mode of the waves that double the cell, at q = (0, 0, 3/2), is 18 cm⁻¹, moving the atoms mostly perpendicular to c, with 62% of its kinetic energy on Br and 36% on Sc. Under 40 cm⁻¹ the fit can be off by tens of cm⁻¹, and can hide a weak instability. A mode can be low because its atoms are heavy, so these shares needn't show which atom is held most loosely.", "In its harmonic spectrum, by frozen waves, a mode at Γ or on the zone's boundary is too soft, beside the calculation's noise, to be sure of its frequency or that it's real.", "The remaining notes are on the crystal's structure and ground state.", "In r²SCAN+rVV10, a gap as narrow as this crystal's is often half the real one, or less."]}, "run_times": {"this_property": ["Drawing of randomly displaced supercells: 1 s on 4 vCPUs (AMD EPYC).", "r²SCAN+rVV10 single point, 112 runs: from 5 s (24 atoms, 48 k-points) to 44 s (40 atoms, 96 k-points) on 16 vCPUs, summing to 27 min.", "r²SCAN DFPT permittivity and Born charges with their ground state (8 atoms, 432 k-points, 1,024-point k-mesh for the density and further k-points of its own for the field's response): 20 s on 16 vCPUs (AMD EPYC).", "phono3py and FourPhonon, phonon Boltzmann transport with three-phonon scattering and randomly sampled four-phonon processes, after a fit of force constants to given forces (8 atoms, 1,521 three-phonon q-points): 2.8 min on 16 vCPUs (AMD EPYC).", "Together these used 8.0 vCPU-hours."]}}